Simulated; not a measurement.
{"subject": "Diffusion of one Hf adatom on Pt(111)", "series": ["Adatoms on Pt(111), in which the adatom changes", "Hf adatoms on metals' close-packed faces, in which the substrate's metal changes"], "substrate": "The cell has Pt₆₄ and one adatom, in 11.10 × 11.10 Å at 60°, and is 22.3 Å high. It was cut from the fcc crystal (a = 3.926 Å in r²SCAN+rVV10), with close-packed rows along x, and its lowest 32 atoms are held. The clean slab was relaxed in each semilocal method, also from one random shake, which found nothing lower by over 0.02 eV. No other reconstruction was tried, whatever the real face does.", "method": {"r²SCAN+rVV10": "Plane-wave PAW in the DFT code, with a cutoff of 570 eV (the middle of a smooth one), 3 × 3 k-points centred on Γ, Gaussian smearing of 0.15 eV extrapolated to zero, and a dipole correction. Sites and saddles were run without spin, unless a test of each found a lower magnetic state. Each site and saddle is converged to 0.03 eV/Å on DFT's own forces, and each saddle's DFT curvature along its path is negative or nearly zero, unless a doubt says otherwise. Forces had an SCF tolerance of 1e-6 eV an atom, which is looser than the default. Each energy had the default, and the program's search for lower electronic states.", "PBEsol": "Converged in the same way at its own lattice constant (-0.2%), with a cutoff of 420 eV. Its points began at r²SCAN+rVV10's, and it had no search of its own for other sites or paths.", "RPBE": "Converged in the same way at its own lattice constant (+1.7%), with a cutoff of 420 eV. Its points began at r²SCAN+rVV10's, and it had no search of its own for other sites or paths.", "search": "The learned potential PET-MAD-S v1.6.0 and then PET-OMAD-S v1.0.0, corrected to this case's 10 r²SCAN+rVV10 points, proposed the structures. From 6 unlike places it found 2 sites and traced 2 paths between sites, and 4 exchanges with one surface atom, of which DFT followed the lowest if it came within about 0.6 eV of the hops. Every energy here is DFT's, but which sites a saddle joins, and the stability of each point in other directions, rest on that corrected potential. An exchange that DFT didn't follow can still end far below the adatom's lowest site.", "left_out": "The energies have no zero-point or thermal part, and no spin–orbit coupling. The cell is neutral, and the surface has no defects but those named."}, "known_errors": ["Against 87 measured barriers on flat faces, mostly of metals, r²SCAN+rVV10's median error is 26% (0.08 eV), more often too high than too low, which misses our mark of 20%. Between cases that share an adatom or a substrate and differ by over 0.1 eV, it has the right order in 169 of 186 pairs, with a mean error of 47% of the mean difference. The measurements have errors too, and those of different laboratories sometimes differ severalfold. On the 67 that all three have, the median errors are 25% in r²SCAN+rVV10, 26% in PBEsol and 19% in RPBE.", "Against 26 measured adsorption energies of metal atoms, nearly all on metals, r²SCAN+rVV10's median error is 26% (0.53 eV; always guessing the measured median gives 15%), and it binds too strongly in 21. That misses our mark of 10%.", "A harder search from other starts, begun on another potential, was made for 24 random cases of this sort. It changed none of 31 barriers by over 0.03 eV, and 2 more had a value in only one of the searches. Rearranged structures are only met by chance, and it met one over 0.1 eV below the usual search's lowest in 1 of those cases. In one its lowest site was 1.6 eV (20%) higher.", "In 15 random cases on flat metals, two more layers with a finer k-mesh and more vacuum changed barriers by a mean of 0.01 eV (2% of their mean size) and at most 0.03 eV, and adsorption energies by a mean of 0.04 eV (1% or less of their mean size) and at most 0.14 eV. In 1 case the larger cell gave no barrier. In one more the two cells' lowest sites were unlike structures, 2.8 eV apart.", "In 11 random cases on flat metals, a wider cell changed barriers by a mean of 0.01 eV (3% of their mean size) and at most 0.07 eV, and adsorption energies by a mean of 0.04 eV (1% of their mean size) and at most 0.11 eV. In one more the two cells' lowest sites were unlike structures, 1.1 eV apart."], "meanings": "An adsorption energy is from the clean slab and the free atom, and is negative where the atom binds. A barrier for hopping is the highest saddle on the lowest route that was found from the adatom's lowest site to a copy of it, less that site's energy. A structure counts as rearranged, and not as a site, if an atom of the slab has left its place, or if the adatom lies over 2 Å below where it would touch the slab from above (by covalent radii).", "doubts": ["Some of these results are doubtful; see the notes after them."], "energies_eV": {"barrier for hopping, in the easiest direction": {"r²SCAN+rVV10": 0.19, "PBEsol": 0.218, "RPBE": 0.177}, "adsorption energy": {"r²SCAN+rVV10": -8.505, "PBEsol": -8.652, "RPBE": -7.468}}, "agreement_between_methods": ["The barrier for hopping spans 0.041 eV among these 3 methods, or 21% of their mean size.", "The adsorption energy spans 1.184 eV among these 3 methods, or 14% of their mean size.", "They agree on the sign of each energy that more than one of them gives."], "rates_per_second": {"about": "At 25, 100, 250 and 400 °C, for crossing one copy of that saddle from the site that its barrier counts from, by transition-state theory with no tunnelling or recrossing. Every method takes r²SCAN+rVV10's prefactors, which treat the adatom alone, on a held slab, as a quantum harmonic oscillator. The prefactors haven't been checked against measurements, and an error of 0.1 eV in a barrier changes a rate 49-fold at 25 °C and 5.6-fold at 400 °C.", "hopping, in the easiest direction": {"prefactor": "2.3e12, 2.3e12, 2.3e12, 2.3e12 (from vibrations of 2.9, 2.9 and 5.6 THz at the site, and 3.7 and 5.5 THz across the saddle)", "r²SCAN+rVV10": "1.4e9, 6.4e9, 3.5e10, 8.8e10", "PBEsol": "4.9e8, 2.7e9, 1.9e10, 5.5e10", "RPBE": "2.4e9, 9.5e9, 4.6e10, 1.1e11", "fastest_over_slowest": "4.9, 3.6, 2.5, 2"}}, "routes_in_r²SCAN+rVV10": {"barrier for hopping, in the easiest direction": "Routes of this height span the whole plane. On the corrected potential one of them has 2 moves, of 1.6 and 1.6 Å, and advances by (-2.8, 0.0) Å."}, "sites_and_saddles_in_r²SCAN+rVV10": {"lowest site": {"place": "an hcp hollow (above an atom of the second layer)", "nearest_neighbours_A": "3 Pt at 2.44", "height_over_the_clean_slab's_outermost_atom_A": 1.8, "most_displaced_atom_of_the_slab": "Pt, by 0.16 Å", "adatom's_Bader_charge_e": 1.63, "adatom's_Hirshfeld_moment_muB": 0.0, "change_in_the_work_function_eV": -1.5, "atoms_around_the_adatom_A": "Hf 0.00 0.00 0.00; Pt -1.50 0.87 -1.72; Pt 1.50 0.87 -1.72; Pt 0.00 -1.73 -1.72; Pt 0.00 3.23 -1.77; Pt -2.79 -1.61 -1.77; Pt 2.80 -1.61 -1.77; Pt 0.00 0.00 -4.02"}, "saddle of the hop": {"energy_over_the_lowest_site_eV": 0.19, "place": "0.2 Å from a bridge", "nearest_neighbours_A": "2 Pt at 2.40, 1 Pt at 2.66", "height_over_the_clean_slab's_outermost_atom_A": 1.78, "most_displaced_atom_of_the_slab": "Pt, by 0.26 Å", "adatom's_Bader_charge_e": 1.65, "adatom's_Hirshfeld_moment_muB": 0.0, "change_in_the_work_function_eV": -1.43, "adatom's_rough_share_of_the_motion_along_the_path": 0.81, "atoms_around_the_adatom_A": "Hf 0.00 0.00 0.00; Pt 1.60 -0.15 -1.78; Pt -1.60 -0.15 -1.77; Pt 0.00 2.18 -1.53; Pt 0.00 -2.47 -1.60; Pt 2.82 2.29 -1.77; Pt -2.82 2.29 -1.77; Pt 0.00 -0.96 -4.00"}, "other site 1": {"energy_over_the_lowest_site_eV": 0.061, "place": "an fcc hollow (above no atom of the second layer)", "nearest_neighbours_A": "3 Pt at 2.44", "height_over_the_clean_slab's_outermost_atom_A": 1.85, "most_displaced_atom_of_the_slab": "Pt, by 0.18 Å", "adatom's_Bader_charge_e": 1.62, "adatom's_Hirshfeld_moment_muB": 0.0, "change_in_the_work_function_eV": -1.49, "atoms_around_the_adatom_A": "Hf 0.00 0.00 0.00; Pt -1.50 -0.87 -1.72; Pt 0.00 1.73 -1.72; Pt 1.50 -0.87 -1.72; Pt 0.00 -3.22 -1.83; Pt 2.79 1.61 -1.83; Pt -2.79 1.61 -1.83"}}, "clean_surface": {"work_function_eV": {"r²SCAN+rVV10": 5.83, "PBEsol": 5.81, "RPBE": 5.55}, "top_layer's_d_band_centre_from_the_Fermi_level_eV": {"r²SCAN+rVV10": {"Pt": -2.36}}}, "free_atom": {"moment_muB": {"r²SCAN+rVV10": 2.0, "PBEsol": 2.0, "RPBE": 2.0}}, "notes_on_the_results": {"doubts": ["For the lowest site, saddle of the hop, other site 1 and clean slab, the program warned in r²SCAN+rVV10 that it couldn't rule out a lower magnetic state."]}, "run_times": ["r²SCAN+rVV10 relaxation of a bulk metal in the DFT code (1 atoms): 10 s on 8 vCPUs (AMD EPYC).", "r²SCAN+rVV10 relaxation of a clean slab (64 atoms): 1,161 s on 16 vCPUs (AMD EPYC).", "search for sites and paths on the learned potential PET-MAD-S v1.6.0 (65 atoms): 356 s on 8 vCPUs (AMD EPYC).", "r²SCAN+rVV10 single points that steer the search in the DFT code, 2 runs (65 atoms): 22 to 26 s each on one H100.", "search for sites and paths on the learned potential PET-OMAD-S v1.0.0, corrected to the DFT points so far, 4 runs (65 atoms): 46 to 206 s each on 8 vCPUs (AMD EPYC, Intel Xeon).", "r²SCAN+rVV10 points that settle a minimum, and its search for lower states, in the DFT code, 2 runs (65 atoms): 83 s each on one H100.", "r²SCAN+rVV10 points that settle a saddle, and its search for lower states, in the DFT code (65 atoms): 91 s on one H100.", "r²SCAN+rVV10 single point of a clean slab, with the search for lower states, in the DFT code (64 atoms): 1,027 s on 16 vCPUs (AMD EPYC).", "r²SCAN+rVV10 states of a free atom in the DFT code (1 atoms): 61 s on 8 vCPUs (AMD EPYC).", "r²SCAN+rVV10 single points for the adatom's vibrations in the DFT code, 2 runs (65 atoms): 33 to 44 s each on one H100.", "PBEsol relaxation of a bulk metal in the DFT code (1 atoms): 7 s on 8 vCPUs (AMD EPYC).", "PBEsol relaxation of a clean slab, 2 runs (64 atoms): 21 to 217 s each on 16 vCPUs (AMD EPYC).", "PBEsol single point of a clean slab, with the search for lower states, in the DFT code (64 atoms): 193 s on 16 vCPUs (AMD EPYC).", "PBEsol states of a free atom in the DFT code (1 atoms): 22 s on 8 vCPUs (AMD EPYC).", "PBEsol points that settle a minimum, and its search for lower states, in the DFT code, 2 runs (65 atoms): 44 to 49 s each on one H100.", "PBEsol points that settle a saddle, and its search for lower states, in the DFT code (65 atoms): 36 s on one H100.", "RPBE relaxation of a bulk metal in the DFT code (1 atoms): 8 s on 8 vCPUs (AMD EPYC).", "RPBE relaxation of a clean slab, 2 runs (64 atoms): 15 to 217 s each on 16 vCPUs (AMD EPYC).", "RPBE single point of a clean slab, with the search for lower states, in the DFT code (64 atoms): 237 s on 16 vCPUs (AMD EPYC).", "RPBE states of a free atom in the DFT code (1 atoms): 27 s on 8 vCPUs (AMD EPYC).", "RPBE points that settle a minimum, and its search for lower states, in the DFT code, 2 runs (65 atoms): 34 to 38 s each on one H100.", "RPBE points that settle a saddle, and its search for lower states, in the DFT code (65 atoms): 46 s on one H100."]}